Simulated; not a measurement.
{"material": "amorphous SiO₂/largely crystalline HfO₂ with an oxide layer of 50% Be and 50% Cs", "family": "dipole layers between amorphous silica and largely crystalline hafnia", "design": {"dopant": "Cs", "codopant": "Be", "share": 50}, "added_cations_1e14_per_cm2": {"Be": 3.63, "Cs": 3.63}, "method": "Learned potentials made this structure. NEP89 quenched the two films, and PET-MAD relaxed them, and then, with every mass set to 25 u, melted the middle of the stack at 5000 K, held it at 3200 K for 4.5 ps, cooled it to 1400 K in 9 ps and then to 100 K, and relaxed it. r²SCAN at 500 eV (PAW, Γ point, dipole correction) then relaxed it for up to 12 steps, towards 0.12 eV/Å. Atoms tagged 0 stayed where the potentials put them, and those tagged 2 moved as one body. The undoped stacks' and crystalline oxides' values were calculated beforehand in the DFT code, with the same PAW files. A threshold shift is the vacuum step of a blank, which is the same stack with a layer of HfO₂, less this stack's.", "check_against_measurements": "This method missed its check: for six elements, differences between mean shifts were 0.32 V off, where 0.25 was allowed and predicting no change gives 0.44. That supports a large change's direction, and not its size. The other quantities are unchecked. No measured shift was compared for Be. No measured shift was compared for Cs.", "limits": "There is no silicon channel, gate metal or fixed charge, and the layer was put at the interface by hand. The potentials have no explicit long-range electrostatics. PET-MAD's energies favour large dipoles more than r²SCAN's do, so it probably exaggerates differences between layers. The slab's free faces can set its gap. The melt's height is fixed by an assumed volume for each oxide, which the added thickness mostly repeats.", "note": "This is one small glass. Its step scatters from glass to glass by 0.6 to 1.2 V, depending on the layer, so only the mean of many is a prediction. A state's shares are as the DFT code divides it among the atoms, and another division would give other shares.", "zero_of_the_shifts": "The blank only adds HfO₂ to HfO₂, which should shift nothing, yet its vacuum step lies 0.26 ± 0.05 V from that of the stack with no layer, for an unknown cause. So the zero of these shifts is unsure by about that much, and those from the blank were mostly more negative than the measured ones.", "threshold_shift_of_all_cells_V": {"mean": -1.373, "standard_error": 0.101, "cells": 124, "mean_from_the_stack_with_no_layer": -1.105}, "r2SCAN": {"vacuum_step_hafnia_less_silica_eV": 0.334, "slab_gap_eV": 3.836, "highest_filled_state_shares": {"Si": 0.0, "O": 0.95, "Hf": 0.04, "Cs": 0.0, "Be": 0.0}, "lowest_empty_state_shares": {"Si": 0.22, "O": 0.72, "Hf": 0.0, "Cs": 0.06, "Be": 0.0}, "threshold_shift_V": -2.027, "largest_force_left_eV_per_angstrom": 0.091, "dopants": {"Be": {"effective_coordination_number": 2.94, "oxygen_bond_angstrom": 1.545, "share_of_its_oxygens_on_Si": 0.2, "share_of_its_oxygens_on_Hf": 0.7}, "Cs": {"effective_coordination_number": 6.39, "oxygen_bond_angstrom": 3.113, "share_of_its_oxygens_on_Si": 0.67, "share_of_its_oxygens_on_Hf": 0.42}}, "Si_O_Si_bridges": 45, "oxygens_on_one_Si": 6, "O_O_bonds": 0}, "structure_from_the_learned_potentials": {"cell_angstrom": [10.5, 10.5, 29.0], "elements": "Si O O O O O Si O O O O O Si Si O Si O O O Si O O O Si O Si Si Si O O Si Si O Si Si Si O O O Si Si O Si O O Si O O O O O Si O Si O O O O Si O Si O Si O O O O O O O O O O O O O O O Hf Hf O O O O O Hf Hf Hf Hf O O O O O O O Hf O Hf Hf O Hf O Hf Hf O O O O O Hf O O O O O O Hf O O O Hf O O Hf Hf O Hf O O Hf O Hf Hf O Hf O O O O O O Hf Hf Cs Be Cs O O Be O Cs Be O Cs O O Be", "tags": "11011111001111111000010010000111011000100000100000101010101000101110011111122212122121211121221121222221222111211212211212111112221221221112221111111111111111", "positions_angstrom": [[10.012, 3.119, 11.365], [1.319, 5.467, 13.482], [5.498, 1.942, 7.836], [7.97, 9.201, 12.562], [8.636, 2.656, 12.171], [3.709, 7.605, 10.253], [2.532, 6.656, 9.585], [4.27, 3.236, 14.878], [8.62, 5.064, 6.736], [3.021, 6.167, 8.042], [4.204, 1.609, 12.606], [9.711, 4.594, 10.793], [7.421, 7.739, 12.59], [7.05, 3.002, 11.812], [5.839, 7.627, 11.96], [8.403, 7.0, 15.448], [7.123, 4.35, 10.91], [2.45, 4.68, 5.833], [6.457, 4.384, 8.065], [3.416, 8.642, 6.297], [3.221, 0.674, 7.476], [8.3, 5.99, 9.191], [1.993, 8.897, 7.093], [6.089, 3.212, 7.014], [7.772, 5.759, 16.287], [8.752, 9.887, 7.358], [2.376, 6.126, 6.528], [6.188, 8.374, 7.848], [5.011, 3.895, 6.01], [3.913, 1.56, 9.955], [1.938, 4.673, 12.204], [4.83, 1.043, 11.21], [9.232, 0.253, 6.059], [8.326, 5.427, 10.687], [0.572, 5.367, 15.039], [0.744, 7.982, 7.62], [3.233, 3.182, 7.829], [9.786, 8.64, 7.531], [1.178, 7.551, 9.179], [7.53, 5.58, 7.852], [8.826, 3.444, 6.637], [0.48, 1.343, 7.676], [0.002, 1.269, 6.117], [3.533, 9.895, 5.267], [2.107, 5.585, 10.786], [3.462, 3.5, 6.229], [7.404, 2.807, 6.166], [4.726, 8.61, 7.23], [8.807, 0.345, 8.678], [3.287, 2.171, 5.323], [8.285, 8.462, 16.158], [3.953, 1.818, 8.378], [0.982, 3.329, 12.022], [2.821, 0.724, 5.87], [3.458, 4.152, 12.539], [9.991, 2.781, 5.71], [6.335, 1.706, 11.089], [9.069, 2.975, 8.179], [5.087, 8.389, 10.732], [6.768, 6.92, 7.43], [9.789, 1.638, 8.736], [0.836, 6.633, 6.69], [4.442, 3.083, 13.318], [7.237, 9.408, 7.184], [4.767, 9.925, 11.209], [10.244, 1.921, 10.257], [10.262, 3.995, 15.262], [3.229, 7.18, 5.616], [1.272, 0.677, 5.356], [9.98, 6.631, 15.04], [6.05, 3.374, 13.038], [6.09, 8.496, 9.456], [3.912, 3.576, 17.731], [8.991, 5.256, 20.073], [6.257, 1.898, 19.806], [10.087, 5.372, 23.684], [2.03, 5.378, 23.723], [7.598, 3.63, 21.915], [2.474, 1.844, 18.462], [0.882, 0.123, 23.304], [0.994, 8.882, 19.998], [10.124, 3.622, 21.727], [2.031, 8.872, 23.723], [3.701, 7.143, 17.962], [4.832, 5.384, 23.665], [10.35, 0.105, 19.625], [3.462, 8.877, 22.189], [10.434, 3.615, 19.615], [2.29, 5.436, 18.139], [8.978, 8.919, 20.064], [4.833, 1.884, 23.667], [3.709, 8.742, 20.086], [10.124, 7.124, 21.727], [4.873, 7.129, 21.706], [0.995, 1.824, 19.905], [3.734, 2.039, 20.025], [8.715, 5.38, 22.211], [6.65, 3.555, 18.017], [8.714, 1.88, 22.211], [0.882, 7.125, 23.306], [7.6, 7.132, 21.916], [6.123, 0.132, 23.299], [4.832, 8.882, 23.663], [2.378, 8.849, 18.556], [0.884, 3.624, 23.306], [2.344, 0.124, 21.905], [4.872, 3.627, 21.71], [3.825, 0.064, 18.346], [1.409, 3.545, 18.122], [3.724, 5.346, 19.887], [6.124, 3.631, 23.298], [8.982, 1.921, 19.936], [1.178, 7.26, 18.087], [7.272, 5.382, 23.728], [3.187, 1.458, 16.44], [2.346, 3.627, 21.908], [10.087, 8.88, 23.683], [7.758, 8.899, 18.201], [3.89, 9.143, 16.304], [2.034, 1.874, 23.723], [6.019, 7.752, 17.664], [6.124, 7.132, 23.295], [6.325, 8.868, 19.847], [0.986, 5.406, 19.728], [5.105, 7.162, 19.556], [7.841, 5.243, 18.231], [1.331, 0.064, 18.079], [3.463, 1.877, 22.191], [7.274, 1.883, 23.733], [7.596, 0.134, 21.917], [5.149, 3.656, 19.459], [7.272, 8.883, 23.729], [3.462, 5.379, 22.191], [5.333, 0.139, 19.658], [2.344, 7.127, 21.904], [8.714, 8.883, 22.21], [8.778, 7.096, 18.339], [6.558, 0.172, 17.914], [6.264, 5.507, 19.545], [4.871, 0.13, 21.71], [10.092, 1.874, 23.68], [10.122, 0.12, 21.724], [10.293, 7.136, 19.644], [7.802, 1.807, 18.176], [4.608, 6.235, 14.728], [9.351, 3.333, 16.301], [0.015, 10.488, 15.478], [8.314, 6.68, 11.675], [9.079, 0.027, 18.073], [3.856, 2.838, 16.289], [7.434, 7.061, 14.079], [6.614, 0.219, 14.717], [4.653, 8.09, 17.084], [1.793, 5.512, 16.111], [10.42, 9.329, 11.324], [9.283, 3.804, 17.906], [8.476, 2.08, 16.303], [3.764, 0.074, 16.77]]}, "structure_after_r2SCAN": {"cell_angstrom": [10.5, 10.5, 29.0], "elements": "Si O O O O O Si O O O O O Si Si O Si O O O Si O O O Si O Si Si Si O O Si Si O Si Si Si O O O Si Si O Si O O Si O O O O O Si O Si O O O O Si O Si O Si O O O O O O O O O O O O O O O Hf Hf O O O O O Hf Hf Hf Hf O O O O O O O Hf O Hf Hf O Hf O Hf Hf O O O O O Hf O O O O O O Hf O O O Hf O O Hf Hf O Hf O O Hf O Hf Hf O Hf O O O O O O Hf Hf Cs Be Cs O O Be O Cs Be O Cs O O Be", "tags": "11011111001111111000010010000111011000100000100000101010101000101110011111122212122121211121221121222221222111211212211212111112221221221112221111111111111111", "positions_angstrom": [[10.046, 3.113, 11.346], [1.292, 5.534, 13.279], [5.498, 1.942, 7.836], [7.919, 9.234, 12.265], [8.66, 2.648, 12.125], [3.672, 7.659, 10.212], [2.529, 6.675, 9.556], [4.275, 3.352, 14.738], [8.62, 5.064, 6.736], [3.021, 6.167, 8.042], [4.216, 1.631, 12.557], [9.762, 4.586, 10.756], [7.392, 7.772, 12.416], [7.084, 2.993, 11.744], [5.807, 7.585, 11.857], [8.386, 7.085, 15.237], [7.178, 4.322, 10.818], [2.45, 4.68, 5.833], [6.457, 4.384, 8.065], [3.416, 8.642, 6.297], [3.221, 0.674, 7.476], [8.344, 5.99, 9.155], [1.993, 8.897, 7.093], [6.089, 3.212, 7.014], [7.747, 5.82, 16.017], [8.752, 9.887, 7.358], [2.376, 6.126, 6.528], [6.188, 8.374, 7.848], [5.011, 3.895, 6.01], [3.91, 1.551, 9.942], [1.958, 4.671, 12.095], [4.853, 1.051, 11.181], [9.232, 0.253, 6.059], [8.374, 5.409, 10.643], [0.504, 5.434, 14.806], [0.744, 7.982, 7.62], [3.233, 3.182, 7.829], [9.786, 8.64, 7.531], [1.167, 7.558, 9.166], [7.53, 5.58, 7.852], [8.826, 3.444, 6.637], [0.48, 1.343, 7.676], [0.002, 1.269, 6.117], [3.533, 9.895, 5.267], [2.12, 5.56, 10.679], [3.462, 3.5, 6.229], [7.404, 2.807, 6.166], [4.726, 8.61, 7.23], [8.807, 0.345, 8.678], [3.287, 2.171, 5.323], [8.29, 8.558, 15.912], [3.953, 1.818, 8.378], [1.029, 3.302, 11.969], [2.821, 0.724, 5.87], [3.489, 4.172, 12.384], [9.991, 2.781, 5.71], [6.354, 1.701, 11.024], [9.069, 2.975, 8.179], [5.058, 8.414, 10.69], [6.768, 6.92, 7.43], [9.789, 1.638, 8.736], [0.836, 6.633, 6.69], [4.463, 3.132, 13.202], [7.237, 9.408, 7.184], [4.756, 9.937, 11.198], [10.274, 1.916, 10.238], [10.156, 4.079, 14.972], [3.229, 7.18, 5.616], [1.272, 0.677, 5.356], [9.946, 6.725, 14.773], [6.068, 3.404, 12.93], [6.078, 8.534, 9.436], [3.791, 3.644, 17.475], [8.879, 5.32, 19.75], [6.159, 1.982, 19.482], [9.977, 5.458, 23.357], [1.92, 5.463, 23.396], [7.488, 3.715, 21.588], [2.353, 1.919, 18.169], [0.772, 0.208, 22.977], [0.878, 8.971, 19.681], [10.015, 3.707, 21.4], [1.922, 8.957, 23.396], [3.594, 7.254, 17.633], [4.722, 5.469, 23.338], [10.233, 0.197, 19.304], [3.353, 8.962, 21.862], [10.324, 3.688, 19.304], [2.19, 5.512, 17.888], [8.87, 9.027, 19.728], [4.724, 1.969, 23.34], [3.594, 8.83, 19.755], [10.014, 7.209, 21.4], [4.763, 7.214, 21.38], [0.894, 1.897, 19.601], [3.638, 2.096, 19.707], [8.605, 5.465, 21.884], [6.523, 3.656, 17.713], [8.605, 1.965, 21.884], [0.773, 7.21, 22.979], [7.49, 7.217, 21.589], [6.013, 0.217, 22.972], [4.722, 8.966, 23.336], [2.245, 8.93, 18.247], [0.774, 3.709, 22.979], [2.234, 0.209, 21.578], [4.762, 3.712, 21.384], [3.698, 0.133, 18.016], [1.295, 3.625, 17.827], [3.607, 5.44, 19.568], [6.015, 3.716, 22.971], [8.875, 2.012, 19.614], [1.062, 7.331, 17.782], [7.162, 5.467, 23.401], [3.039, 1.55, 16.124], [2.237, 3.712, 21.582], [9.978, 8.965, 23.356], [7.661, 9.004, 17.912], [3.815, 9.256, 15.921], [1.924, 1.958, 23.396], [5.912, 7.885, 17.326], [6.015, 7.217, 22.969], [6.216, 8.964, 19.54], [0.868, 5.488, 19.434], [4.999, 7.274, 19.237], [7.732, 5.32, 17.969], [1.206, 0.144, 17.752], [3.354, 1.962, 21.864], [7.165, 1.968, 23.406], [7.487, 0.218, 21.59], [5.048, 3.743, 19.168], [7.162, 8.968, 23.402], [3.353, 5.464, 21.864], [5.209, 0.232, 19.335], [2.234, 7.212, 21.577], [8.605, 8.968, 21.883], [8.643, 7.18, 18.069], [6.438, 0.266, 17.594], [6.139, 5.612, 19.237], [4.761, 0.215, 21.383], [9.982, 1.959, 23.353], [10.013, 0.205, 21.397], [10.186, 7.221, 19.331], [7.679, 1.905, 17.862], [4.615, 6.269, 14.604], [9.186, 3.451, 15.996], [-0.11, 10.791, 15.17], [8.325, 6.667, 11.608], [8.961, 0.148, 17.744], [3.743, 2.912, 16.072], [7.373, 7.182, 13.918], [6.508, 0.167, 14.531], [4.535, 8.218, 16.763], [1.728, 5.566, 15.855], [10.543, 9.14, 11.515], [9.159, 3.866, 17.593], [8.304, 2.199, 15.952], [3.615, 0.157, 16.446]]}, "run_times": ["melt and quench of 2 cells with the learned potential PET-MAD, 64 runs (158 atoms): 2,095 to 4,221 s each on 4 vCPUs (AMD EPYC, Intel Xeon).", "r²SCAN relaxation, 125 runs (158 atoms): 93 to 1,151 s each on 16 vCPUs (AMD EPYC, Intel Xeon).", "HSE06 single point, 4 runs (158 atoms): 336 to 896 s each on 16 vCPUs (AMD EPYC, Intel Xeon)."]}